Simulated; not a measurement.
{"subject": "A step of wet etching: the In–As bond of In(OH)₂(H₂O)–AsH₂, attacked in water by OH⁻, with 1 further water molecule", "context": "The cluster is a free molecule that stands for one site of InAs, with no lattice to hold it. A metal starts with at most four neighbours here, fewer than it has in many solids, and so may react far more easily than its film. Its levels include its uptake of water, which is taken to be fast, so they aren't like for like with a nonmetal's. It can take up only the case's own few waters, which it shares with any second metal, so it may still have too few. The etchant is met in TMAH, KOH and ammonia baths. Clusters and etchants are crossed systematically, so this needn't be a workable etch, and one step's rate isn't a film's etch rate.", "cluster_smiles": "[OH][In:1]([OH])(<-[OH2])[AsH2:2]", "etchant_smiles": "[OH-:3]", "numbered_atoms": "1 is the centre, 2 leaves it, and 3 or an atom like it attacks. Protons on N, O, S and halogens are free to move, so the names are of the starting forms.", "total_charge": -1, "method": {"search": "A learned potential (OrbMol-v2), with a correction for the solvent that we fitted to DFT, searched at random for the complexes, intermediates and saddles, with protons passing directly or by way of the other molecules. It kept only paths on which the named etchant breaks the named bond, though a water may bind the centre too, and which leave the cluster's other bonds whole. So an attack by another of the molecules, on another bond or on a capping group may be faster. Most of that search ran on a quicker network that we taught to copy the potential, which then refined the lowest. A second search tried more of the waters on each metal, and other ways of sharing them and their protons, at the minima and saddles of the likelier paths, and a third did so again at those that then seemed to decide the barrier. DFT converged those that seemed clearly lower, and ωB97M-V chose among them. B3LYP-D4 binds each of a metal's ligands about 10 kJ/mol more weakly than ωB97M-V. That, and its liking for H₃O⁺, were then allowed for in choosing those forms, the paths and the side wells. All structures are closed shells, so no path by way of radicals, or of the solid's own electrons and holes, was searched.", "structures_and_vibrations": "B3LYP-D4 in PySCF, in a C-PCM continuum of water with SMD's radii (but at least 2 Å for metals), then converged the lowest candidates, followed each saddle downhill to both its ends by relaxations in short steps, and gave the vibrations, by differences of its forces. Its basis is def2-SVP on H to F, and def2-TZVP on heavier atoms without the main groups' f functions, with diffuse functions on N, chalcogens and halogens. Every structure, vibration and energy here is from DFT or beyond. ", "energies": "Final energies are single points by PySCF, in the def2-TZVPD basis with density fitting, in SMD's continuum of water at 25 °C, with SMD18's radii for Br and I and at least 2 Å for each metal. Elements past Kr have def2's scalar-relativistic core potentials, and there is no other relativity, no spin–orbit coupling and no counterpoise correction. The second continuum is C-PCM, with 1.2 times the van der Waals radii (1.32 Å for H, and at least 2.4 Å for metals) and no surface tensions. The values in a vacuum are on the same structures. There most ions with two or more negative charges don't bind their last electrons, which only the basis holds in. CCSD(T) is a composite estimate of its basis limit in a vacuum, with ωB97M-V's solvation energy added: Hartree–Fock in quadruple zeta, MP2's correlation extrapolated from triple and quadruple zeta (both by PySCF), and Psi4's DLPNO-CCSD(T) less its local MP2 in triple zeta, with its normal cut-offs, but for a tight one on pairs and looser ones on triples. The bases are jun-cc-pV(n+d)Z for H, B to F and Al to Cl, cc-pwCVnZ for the d block, and aug-cc-pwCVnZ less its highest diffuse shell for the heavier p block, with core potentials from Cu on. The d block's outer cores and the heavier p block's d shells are correlated, and other cores are frozen. On 14 small reactions of ours, the local approximation was 0.014 eV (0.6% of their mean size) from canonical CCSD(T) on average, and at most 0.04 eV (3%), and bound every complex a little too weakly.", "charges_and_bond_orders": "Charges, Wiberg's bond orders (both in intrinsic atomic orbitals) and frontier levels are ωB97M-V's in SMD. Atoms are numbered by their lines in that point's own structure, and angles are in degrees.", "free_energies": "A free energy adds to each method's energy the zero-point and thermal terms of a rigid rotor and harmonic oscillator, with Grimme's free-rotor entropy for soft modes, at 1 mol/L. Each state is the lowest arrangement that was found for it, with no symmetry number or entropy of conformers, so values are for one bond. Changes of conformer and of hydrogen bonds, the moves of protons away from an intermediate's centre or within the reactants' and products' complexes, and a metal's uptake of water are all taken to be fast.", "barriers_and_rates": "The barrier is the largest rise in free energy along the path, from the separate reactants, their complex, or any intermediate that is reached before that rise's top. B3LYP-D4, with estimated thermal terms, judges which minima off the path are so reached. But where such a minimum seemed deep enough to raise the barrier, and its way in lay within about 30 kJ/mol of that top, ωB97M-V at 25 °C settles it for all methods. Every method's barrier is along the path that is lowest by ωB97M-V, which needn't be its own lowest. Rates are Eyring's, with no tunnelling or recrossing. The continuum is that of pure water at 25 °C at every temperature, which is a rough stand-in for a hot or concentrated bath, and its own entropy is counted in the energy. Bringing molecules together costs a gas's entropy here, so a barrier from the separate reactants probably grows too fast with temperature, by roughly 15 kJ/mol in 100 K, and these rates give no reliable activation energy."}, "known_errors": "These calculations missed their check against measurements, in every method. On 31 measured rates of molecules in water, ωB97M-V's barriers are 13 kJ/mol (17%) off on average, which is over a hundredfold in rate. It orders 49 of 53 clearly different pairs of molecules' rates rightly, but its differences are about as far off as the measured ones are large. Against 19 etch rates of Si, Ge and their compounds, each taken as one site's barrier, it's 27 kJ/mol (30%) off, and orders only 16 of 21 clear pairs rightly, so it doesn't predict selectivities. Its 22 activation energies are 30 kJ/mol (51%) too low on average. No molecule tested an oxidation, fluoride's attack on Si, or any bond of Si or Ge but Si–O, and nothing tested HfO₂, ZrO₂, a low-k film or any III–V compound but AlN. For metals, ωB97M-V's barriers are 15 kJ/mol (29%) too low on average for eight exchanges on dissolved Al and Ga. Against nine etch rates of metals' oxides they are 44 (54%) too low, and order only 8 of 14 clear pairs rightly. The continuum alone hydrates a small ion too weakly, so with few waters the separate reactants lie too high, by tens of kJ/mol where there are none, and the levels above them are too low. The barrier can still be much higher, with so little water to carry a proton or hydrate the group that leaves. Water's own path also runs in such a bath, so a barrier above water's doesn't mean that this etchant slows the step. In our own tests, three new searches in place of the one, with an earlier and less thorough way of following them up, moved 102 barriers by 4 kJ/mol (6%) on average, 13 of them by over 10, and by at most 26. Converging and vibrating the structures again in a triple-zeta basis on every atom moved 21 smaller cases' barriers by 1.2 kJ/mol (1.4%) on average, and by at most 4. The forces leave out the grid's response. Adding it, on a finer grid, moved 34 structures' free energies by 0.3 kJ/mol on average (0.4% of a typical barrier), and by at most 3.", "separate_reactants": {"about": "The zero of every level is the cluster alone at 1 mol/L, and the etchant together with its waters at 1 mol/L, each in the continuum. Its metal has taken up no more water there, so the other levels include any that it then binds.", "cluster": {"centre": "In2", "centre's_charge": 1.33, "centre's_neighbours": [{"atoms": "In2–As5", "group": "AsH₂, which leaves", "length_ang": 2.59, "bond_order": 0.94, "charge": -0.16}, {"atoms": "In2–O1", "group": "OH", "length_ang": 2.078, "bond_order": 0.55, "charge": -1.02, "hydrogen_bonds_accepted": 0, "angle_from_the_leaving_atom": 128}, {"atoms": "In2–O3", "group": "OH₂", "length_ang": 2.346, "bond_order": 0.23, "charge": -0.73, "hydrogen_bonds_accepted": 0, "angle_from_the_leaving_atom": 106}, {"atoms": "In2–O4", "group": "OH", "length_ang": 2.08, "bond_order": 0.55, "charge": -1.02, "hydrogen_bonds_accepted": 0, "angle_from_the_leaving_atom": 128}], "highest_filled_eV": -8.872, "lowest_empty_eV": 0.272}, "etchant_with_its_waters": {"molecules": "OH⁻ + H₂O", "highest_filled_eV": -9.357}}, "mechanism": "hydrolysis, in which the metal's uptake of water isn't counted as a step of its own", "lowest_path_found": [{"point": "the reactants' complex", "molecules": "AsInH₅O₃⁻ + 2 H₂O", "free_energy_at_25_C_kJ_per_mol": {"ωB97M-V": -50.5, "PBE0-D3(BJ)": -51.5, "r²SCAN-D4": -56.2, "LC-ωPBE-D3(BJ)": -47.8, "CCSD(T)": -53.5, "ωB97M-V in C-PCM": -84.2}, "energy_without_thermal_terms_by_ωB97M-V_kJ_per_mol": -114.6, "centre": "In2", "centre's_charge": 1.3, "centre's_neighbours": [{"atoms": "In2–As5", "group": "AsH₂, which leaves", "length_ang": 2.604, "bond_order": 0.91, "charge": -0.2}, {"atoms": "In2–O1", "group": "OH", "length_ang": 2.116, "bond_order": 0.48, "charge": -0.97, "hydrogen_bonds_accepted": 1, "angle_from_the_leaving_atom": 124}, {"atoms": "In2–O3", "group": "OH", "length_ang": 2.132, "bond_order": 0.47, "charge": -0.99, "hydrogen_bonds_accepted": 1, "angle_from_the_leaving_atom": 117}, {"atoms": "In2–O6", "group": "OH", "length_ang": 2.125, "bond_order": 0.48, "charge": -0.99, "hydrogen_bonds_accepted": 1, "angle_from_the_leaving_atom": 119}]}, {"point": "saddle 1", "what": "Between the two ends of its descents, In2–As5 breaks.", "unstable_mode_per_cm": "71i", "that_mode_mostly_changes": ["In2–As5"], "free_energy_at_25_C_kJ_per_mol": {"ωB97M-V": 53.1, "PBE0-D3(BJ)": 62.3, "r²SCAN-D4": 48.6, "LC-ωPBE-D3(BJ)": 57.6, "CCSD(T)": 53.2, "ωB97M-V in C-PCM": 21.1}, "energy_without_thermal_terms_by_ωB97M-V_kJ_per_mol": 0.2, "centre": "In2", "centre's_charge": 1.5, "centre's_neighbours": [{"atoms": "In2–As5", "group": "AsH₂, which leaves", "length_ang": 3.603, "bond_order": 0.18, "charge": -0.62}, {"atoms": "In2–O1", "group": "OH", "length_ang": 2.086, "bond_order": 0.54, "charge": -1.03, "hydrogen_bonds_accepted": 0, "angle_from_the_leaving_atom": 153}, {"atoms": "In2–O3", "group": "OH", "length_ang": 2.072, "bond_order": 0.55, "charge": -1.01, "hydrogen_bonds_accepted": 0, "angle_from_the_leaving_atom": 77}, {"atoms": "In2–O4", "group": "OH₂", "length_ang": 2.4, "bond_order": 0.21, "charge": -0.73, "hydrogen_bonds_accepted": 0, "angle_from_the_leaving_atom": 116}, {"atoms": "In2–O6", "group": "OH", "length_ang": 2.072, "bond_order": 0.56, "charge": -1.01, "hydrogen_bonds_accepted": 0, "angle_from_the_leaving_atom": 76}, {"atoms": "In2–O7", "group": "OH₂", "length_ang": 2.346, "bond_order": 0.23, "charge": -0.75, "hydrogen_bonds_accepted": 0, "angle_from_the_leaving_atom": 63}]}, {"point": "intermediate 1", "what": "an intermediate with the bond broken, and no new group other than water on the metal", "molecules": "InH₇O₅ + AsH₂⁻", "free_energy_at_25_C_kJ_per_mol": {"ωB97M-V": 45.3, "PBE0-D3(BJ)": 53.4, "r²SCAN-D4": 41.2, "LC-ωPBE-D3(BJ)": 46.9, "CCSD(T)": 43.7, "ωB97M-V in C-PCM": 14.2}, "energy_without_thermal_terms_by_ωB97M-V_kJ_per_mol": -4.6, "centre": "In2", "centre's_charge": 1.56, "centre's_neighbours": [{"atoms": "In2–As5", "group": "AsH₂, which leaves", "length_ang": 4.271, "bond_order": 0.06, "charge": -0.66}, {"atoms": "In2–O1", "group": "OH", "length_ang": 2.07, "bond_order": 0.55, "charge": -1.02, "hydrogen_bonds_accepted": 0, "angle_from_the_leaving_atom": 69}, {"atoms": "In2–O3", "group": "OH", "length_ang": 2.065, "bond_order": 0.57, "charge": -1.01, "hydrogen_bonds_accepted": 0, "angle_from_the_leaving_atom": 138}, {"atoms": "In2–O4", "group": "OH", "length_ang": 2.072, "bond_order": 0.55, "charge": -1.02, "hydrogen_bonds_accepted": 0, "angle_from_the_leaving_atom": 71}, {"atoms": "In2–O6", "group": "OH₂", "length_ang": 2.302, "bond_order": 0.26, "charge": -0.75, "hydrogen_bonds_accepted": 0, "angle_from_the_leaving_atom": 49}, {"atoms": "In2–O7", "group": "OH₂", "length_ang": 2.374, "bond_order": 0.22, "charge": -0.72, "hydrogen_bonds_accepted": 0, "angle_from_the_leaving_atom": 134}]}, {"point": "saddle 2", "what": "Between the two ends of its descents, H10 moves from O6 to As5.", "unstable_mode_per_cm": "1244i", "that_mode_mostly_changes": ["O6–H10", "As5–H10"], "free_energy_at_25_C_kJ_per_mol": {"ωB97M-V": 56.9, "PBE0-D3(BJ)": 61.0, "r²SCAN-D4": 41.9, "LC-ωPBE-D3(BJ)": 55.3, "CCSD(T)": 54.5, "ωB97M-V in C-PCM": 23.7}, "energy_without_thermal_terms_by_ωB97M-V_kJ_per_mol": 20.1, "centre": "In2", "centre's_charge": 1.56, "centre's_neighbours": [{"atoms": "In2–As5", "group": "AsH₃, which leaves", "length_ang": 4.425, "bond_order": 0.03, "charge": -0.38}, {"atoms": "In2–O1", "group": "OH", "length_ang": 2.079, "bond_order": 0.55, "charge": -1.03, "hydrogen_bonds_accepted": 0, "angle_from_the_leaving_atom": 60}, {"atoms": "In2–O3", "group": "OH₂", "length_ang": 2.428, "bond_order": 0.2, "charge": -0.73, "hydrogen_bonds_accepted": 0, "angle_from_the_leaving_atom": 141}, {"atoms": "In2–O4", "group": "OH", "length_ang": 2.081, "bond_order": 0.54, "charge": -1.03, "hydrogen_bonds_accepted": 0, "angle_from_the_leaving_atom": 96}, {"atoms": "In2–O6", "group": "OH", "length_ang": 2.192, "bond_order": 0.37, "charge": -0.85, "hydrogen_bonds_accepted": 1, "angle_from_the_leaving_atom": 40}, {"atoms": "In2–O7", "group": "OH", "length_ang": 2.082, "bond_order": 0.55, "charge": -1.02, "hydrogen_bonds_accepted": 0, "angle_from_the_leaving_atom": 129}], "other_changing_bonds": [{"atoms": "As5–H10", "length_ang": 1.797, "bond_order": 0.56}, {"atoms": "O6–H10", "length_ang": 1.28, "bond_order": 0.37}]}, {"point": "the products' complex", "molecules": "InH₄O₄⁻ + AsH₃ + H₂O", "free_energy_at_25_C_kJ_per_mol": {"ωB97M-V": -7.0, "PBE0-D3(BJ)": 5.2, "r²SCAN-D4": -5.8, "LC-ωPBE-D3(BJ)": -10.1, "CCSD(T)": -10.0, "ωB97M-V in C-PCM": -24.4}, "energy_without_thermal_terms_by_ωB97M-V_kJ_per_mol": -53.3, "centre": "In2", "centre's_charge": 1.57, "centre's_neighbours": [{"atoms": "In2–As5", "group": "AsH₃, which leaves", "length_ang": 4.193, "bond_order": 0, "charge": 0.12}, {"atoms": "In2–O1", "group": "OH", "length_ang": 2.073, "bond_order": 0.57, "charge": -1.01, "hydrogen_bonds_accepted": 0}, {"atoms": "In2–O3", "group": "OH", "length_ang": 2.093, "bond_order": 0.51, "charge": -0.98, "hydrogen_bonds_accepted": 1}, {"atoms": "In2–O4", "group": "OH", "length_ang": 2.073, "bond_order": 0.57, "charge": -1.01, "hydrogen_bonds_accepted": 0}, {"atoms": "In2–O6", "group": "OH", "length_ang": 2.098, "bond_order": 0.51, "charge": -0.98, "hydrogen_bonds_accepted": 1}], "imaginary_modes_counted_as_real_per_cm": ["60i"]}], "barrier": {"at_25_C_kJ_per_mol": {"ωB97M-V": 107.4, "PBE0-D3(BJ)": 113.9, "r²SCAN-D4": 104.9, "LC-ωPBE-D3(BJ)": 105.4, "CCSD(T)": 108.0, "ωB97M-V in C-PCM": 107.9}, "range_over_the_methods_kJ_per_mol": 9.0, "that_range_as_percent_of_ωB97M-V's_barrier": 8, "by_ωB97M-V_it_runs": "from the reactants' complex to saddle 2", "its_parts_by_ωB97M-V_kJ_per_mol": {"energy_in_a_vacuum": 144.8, "the_continuum": -10.2, "zero_point_energy": -22.1, "thermal_enthalpy": 3.3, "minus_T_times_entropy": -8.4}, "the_same_rise_by_the_structures'_B3LYP-D4_kJ_per_mol": 124.6}, "rates": [{"celsius": 25, "barrier_by_ωB97M-V_kJ_per_mol": 107.4, "log10_of_the_rate_per_second_with_1_mol_per_L_of_etchant": {"ωB97M-V": -6.0, "PBE0-D3(BJ)": -7.2, "r²SCAN-D4": -5.6, "LC-ωPBE-D3(BJ)": -5.7, "CCSD(T)": -6.1, "ωB97M-V in C-PCM": -6.1}}, {"celsius": 80, "barrier_by_ωB97M-V_kJ_per_mol": 106.0, "log10_of_the_rate_per_second_with_1_mol_per_L_of_etchant": {"ωB97M-V": -2.8, "PBE0-D3(BJ)": -3.8, "r²SCAN-D4": -2.5, "LC-ωPBE-D3(BJ)": -2.6, "CCSD(T)": -2.9, "ωB97M-V in C-PCM": -2.9}}], "another_path": {"mechanism": "hydrolysis, in which the metal's uptake of water isn't counted as a step of its own", "points": ["the reactants' complex", {"point": "saddle 3", "what": "Between the two ends of its descents, In2–O6 forms, In2–As5 breaks and H10 moves from O6 to As5.", "unstable_mode_per_cm": "1183i", "that_mode_mostly_changes": ["O6–H10", "As5–H10"], "free_energy_at_25_C_kJ_per_mol": {"ωB97M-V": 61.2, "PBE0-D3(BJ)": 58.2, "r²SCAN-D4": 46.5, "LC-ωPBE-D3(BJ)": 57.7, "CCSD(T)": 59.2, "ωB97M-V in C-PCM": 27.9}, "energy_without_thermal_terms_by_ωB97M-V_kJ_per_mol": 18.1, "centre": "In2", "centre's_charge": 1.6, "centre's_neighbours": [{"atoms": "In2–As5", "group": "AsH₂, which leaves", "length_ang": 3.968, "bond_order": 0.06, "charge": -0.42}, {"atoms": "In2–O1", "group": "OH", "length_ang": 2.058, "bond_order": 0.59, "charge": -1.0, "hydrogen_bonds_accepted": 0, "angle_from_the_leaving_atom": 83}, {"atoms": "In2–O3", "group": "OH", "length_ang": 2.071, "bond_order": 0.56, "charge": -0.97, "hydrogen_bonds_accepted": 1, "angle_from_the_leaving_atom": 156}, {"atoms": "In2–O4", "group": "OH", "length_ang": 2.079, "bond_order": 0.54, "charge": -0.98, "hydrogen_bonds_accepted": 1, "angle_from_the_leaving_atom": 80}, {"atoms": "In2–O6", "group": "OH₂", "length_ang": 2.152, "bond_order": 0.38, "charge": -0.82, "hydrogen_bonds_accepted": 0, "angle_from_the_leaving_atom": 50}], "other_changing_bonds": [{"atoms": "As5–H10", "length_ang": 1.853, "bond_order": 0.49}, {"atoms": "O6–H10", "length_ang": 1.22, "bond_order": 0.42}]}, "the products' complex"], "barrier_at_25_C_kJ_per_mol": {"ωB97M-V": 111.7, "PBE0-D3(BJ)": 109.7, "r²SCAN-D4": 102.8, "LC-ωPBE-D3(BJ)": 105.4, "CCSD(T)": 112.7, "ωB97M-V in C-PCM": 112.1}}, "net_reaction": {"about": "That bond's reaction with the neutral reagent, between separate molecules in the continuum with no explicit water, each at 1 mol/L but for water, which is pure. Against eight measured equilibria, ωB97M-V's net reactions are 28 kJ/mol (109%) too favourable for the four in which HF replaces a borate's OH, and 6 (47%) off on average for the rest.", "smiles": "O + [OH][In]([OH])(<-[OH2])[AsH2] >> [AsH3] + [OH][In]([OH])([OH])<-[OH2]", "free_energy_at_25_C_kJ_per_mol": {"ωB97M-V": 39.3, "PBE0-D3(BJ)": 50.1, "r²SCAN-D4": 41.3, "LC-ωPBE-D3(BJ)": 35.0, "CCSD(T)": 39.5, "ωB97M-V in C-PCM": 41.1}, "energy_without_thermal_terms_by_ωB97M-V_kJ_per_mol": 62.0}, "other_saddles_or_held_points": {"about": "These are the structures' own B3LYP-D4 energies, with no thermal terms, above the reactants' complex. None is on the paths above.", "list": [{"between": ["the products' complex", "an intermediate with the bond whole, and no new group other than water on the metal"], "is_a_saddle": true, "energy_kJ_per_mol": 82.0, "changing_bonds_ang": ["In–As 3.27"]}, {"between": ["the reactants' complex", "an intermediate with the bond whole, and no new group other than water on the metal"], "is_a_saddle": true, "energy_kJ_per_mol": 151.1, "changing_bonds_ang": ["O–H 2.26"]}]}, "starts_in_the_search": 8715, "series": ["In(OH)₂(H₂O) bound to an element of group V, in which what changes is the group that leaves", "M(OH)₂(H₂O)–AsH₂, in which what changes is the element M", "In(OH)₂(H₂O)–AsH₂ with each etchant"], "structures_ang": {"the separate cluster": ["O -0.539 2.284 -0.703", "In -0.107 0.570 0.389", "O -0.529 -0.839 -1.438", "O -1.982 0.349 1.265", "As 2.180 -0.184 1.342", "H 0.273 2.638 -1.095", "H -0.407 -1.780 -1.226", "H -1.444 -0.767 -1.762", "H -1.946 -0.334 1.951", "H 2.767 -0.292 -0.064", "H 1.734 -1.646 1.341"], "the reactants' complex": ["O 1.785 0.594 -0.202", "In 0.104 -0.026 0.925", "O -0.450 -1.716 -0.252", "O 0.966 0.573 -2.785", "As 0.150 -0.362 3.507", "O -1.173 1.467 0.113", "O -1.725 -0.114 -2.042", "H 2.537 0.009 -0.023", "H -0.979 -2.326 0.284", "H 0.021 0.342 -2.664", "H 1.321 0.573 -1.855", "H 1.012 0.882 3.714", "H 1.371 -1.277 3.422", "H -1.896 1.651 0.730", "H -1.687 0.601 -1.355", "H -1.357 -0.871 -1.516"], "saddle 1": ["O 1.282 -2.344 -0.184", "In 0.392 -0.458 -0.118", "O 1.890 0.925 0.251", "O 0.880 -0.083 -2.437", "As -1.341 2.204 1.583", "O -1.574 -0.647 -0.742", "O -0.032 -0.776 2.168", "H 1.528 -2.551 -1.098", "H 1.480 1.650 0.750", "H -2.066 0.031 -0.250", "H 1.824 -0.176 -2.648", "H -0.805 2.576 0.197", "H -2.663 1.695 0.992", "H 0.427 -0.712 -3.022", "H -0.499 0.112 2.238", "H -0.722 -1.446 2.319"], "intermediate 1": ["O 0.770 -1.501 -0.798", "In 0.394 0.516 -0.527", "O 1.847 1.918 -0.959", "O -1.514 1.126 0.004", "As -0.901 -1.774 2.838", "O 1.185 0.430 1.634", "O -0.316 0.692 -2.785", "H 0.495 -1.944 0.022", "H 1.711 2.260 -1.855", "H 0.570 -0.242 2.102", "H -1.758 0.613 0.792", "H -2.103 -1.141 2.123", "H -0.670 -2.755 1.679", "H 1.058 1.269 2.109", "H -1.114 0.167 -2.961", "H 0.346 0.366 -3.417"], "saddle 2": ["O 0.682 -0.910 1.155", "In 0.554 0.324 -0.513", "O 2.593 -0.788 -1.218", "O -0.277 -0.426 -2.267", "As -3.020 -0.335 2.010", "O -1.269 1.358 0.130", "O 1.812 1.980 -0.610", "H -0.171 -0.855 1.618", "H 2.515 -1.755 -1.167", "H -2.005 0.647 0.899", "H 0.426 -0.772 -2.837", "H -2.741 -1.675 1.326", "H -1.922 -0.565 3.052", "H -1.836 1.584 -0.626", "H 3.343 -0.568 -0.641", "H 1.316 2.756 -0.312"], "the products' complex": ["O -0.131 1.832 -1.511", "In -0.977 0.837 0.099", "O 0.265 0.680 1.776", "O -2.615 1.891 0.808", "As 2.677 -0.802 -1.145", "O -1.601 -1.114 -0.353", "O -0.344 -2.034 1.965", "H 0.683 1.360 -1.749", "H 1.186 0.778 1.488", "H -0.004 -1.115 2.080", "H -3.350 1.809 0.181", "H 2.579 0.453 -0.284", "H 2.368 -0.041 -2.431", "H -1.108 -1.424 -1.129", "H -0.846 -1.934 1.121", "H 1.217 -1.173 -0.916"], "saddle 3": ["O 1.284 -1.762 -1.318", "In 0.716 -0.017 -0.386", "O 2.016 1.570 -0.673", "O -1.159 0.759 -0.837", "As -1.596 -2.487 1.687", "O 0.702 -0.457 1.720", "O -0.128 3.345 -0.986", "H 0.699 -2.466 -0.995", "H 2.619 1.379 -1.408", "H -0.218 -1.254 1.806", "H -1.824 0.289 -0.308", "H -2.525 -1.563 0.892", "H -1.052 -3.135 0.409", "H 0.439 0.320 2.245", "H 0.754 2.909 -0.933", "H -0.727 2.569 -0.913"]}, "run_times": ["search by a learned potential (OrbMol-v2) plus a model of solvation, 5 runs (5 to 16 atoms): 34 to 777 s each on 16 vCPUs (AMD EPYC, Intel Xeon).", "convergence of saddles, with the descents to their ends, by B3LYP-D4 in C-PCM water, in PySCF, 8 runs (16 atoms): 267 to 599 s each on 8 vCPUs (AMD EPYC).", "relaxation of the lowest candidates by B3LYP-D4 in C-PCM water, in PySCF, 4 runs (16 atoms): 159 to 308 s each on 8 vCPUs (AMD EPYC, Intel Xeon).", "vibrations by B3LYP-D4 in C-PCM water, in PySCF, 9 runs (16 atoms): 165 to 302 s each on 16 vCPUs (AMD EPYC, Intel Xeon).", "def2-TZVPD single points in PySCF, in four functionals in SMD water, and in ωB97M-V also in C-PCM and a vacuum, 16 runs (3 to 16 atoms): 18 to 491 s each on 4 vCPUs (AMD EPYC, Intel Xeon).", "relaxation of the lowest candidates by B3LYP-D4 in C-PCM water, in PySCF, 5 runs (3 to 11 atoms): 17 to 184 s each on 4 vCPUs (AMD EPYC, Intel Xeon).", "vibrations by B3LYP-D4 in C-PCM water, in PySCF, 5 runs (3 to 11 atoms): 7 to 252 s each on 4 vCPUs (AMD EPYC).", "search by a learned potential (OrbMol-v2) plus a model of solvation, 4 runs (3 to 10 atoms): 10 to 234 s each on 4 vCPUs (AMD EPYC)."]}